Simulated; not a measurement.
{"formula": "Ba3Hf2O5S2", "space_group": "I4/mmm", "property": "spin–orbit splittings at the band edges", "method": {"name": "r²SCAN with spin–orbit coupling", "program": "dft", "known_error": "In our tests on 11 semiconductors with no atom heavier than tellurium, r²SCAN's split-off energies were typically 5% under the measured ones (in Carrier and Wei, arXiv:cond-mat/0403409), while its gaps are usually too narrow, and its spin splittings have had only one test against measurement (Sakano et al., arXiv:1205.3005)."}, "notes": ["The bands, and so the gap, were made self-consistent with spin–orbit coupling, with no atom moved.", "The crystal has an inversion, which with time reversal keeps every level twofold, so no band's spins are split.", "The remaining notes are on the crystal's structure and ground state.", "The gap in r²SCAN is typically 20 to 30% too narrow, by our tests.", "With spin–orbit coupling a gap in r²SCAN is usually too narrow, so it needn't be nearer the real one than the gap without."], "caution": "Some of these results are doubtful; see the notes after them.", "structure": {"cell": {"a": 4.26, "c": 24.191}, "sites": [["Ba", "2a", 0, 0, 0], ["Ba", "4e", 0, 0, 0.1731], ["Hf", "4e", 0, 0, 0.4154], ["O", "2b", 0, 0, 0.5], ["O", "8g", 0, 0.5, 0.084], ["S", "4e", 0, 0, 0.3073]], "relaxed_in": "r²SCAN", "starting_structure": "a calculated one from the Alexandria database"}, "values": {"r²SCAN_gap_without_the_coupling_eV": 3.01, "r²SCAN_gap_with_the_coupling_eV": 2.9, "valence_top_at": "Γ", "conduction_bottom_at": "Γ", "valence_spin_splitting_meV": 0, "valence_spin_splitting_coefficient_α_eV_Å": 0, "conduction_spin_splitting_meV": 0, "conduction_spin_splitting_coefficient_α_eV_Å": 0}, "ground_state": {"method": "r²SCAN", "program": "dft", "energy_above_hull_meV_per_atom": 57, "magnetic_order": "none"}, "notes_on_the_results": {"notes": ["Without the coupling, the conduction edge at Γ has three levels within 9.7 meV. With it, the second pair of levels there lies 8.4 meV higher than the first, and the third 272 meV higher. The closest fit to one threefold level has a split-off energy of 268 meV, with the reverse of the coupling's sign in p orbitals. That doesn't count as a value, since without the coupling another level lies only 256 meV beyond them, and may be among those pairs.", "Without the coupling, the valence edge isn't a threefold level that lies clear of the other bands, so it gets no split-off energy."]}, "run_times": {"this_property": ["r²SCAN+SOC single point with band energies (12 atoms, 49 k-points, with a search for the band edges over many further k-points): 23 s on 16 vCPUs (AMD EPYC)."]}}